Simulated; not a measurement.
{"formula": "Fr3Y(AsO4)2", "space_group": "P-3m1", "property": "refractive index and optical absorption", "method": {"name": "r²SCAN by independent particles, moved to HSE06's gap, without excitons, local fields, phonons or spin–orbit coupling", "program": "dft", "known_error": "In our tests on 54 crystals with direct gaps over 1.2 eV, it missed the refractive index measured below the gap by 3% on average, while Abbe numbers were about a quarter too high, and absorption near the edge was often only half the measured."}, "notes": ["Coordinates of k are in the reciprocal axes of the conventional cell.", "The remaining notes are on the crystal's structure and ground state.", "Nearly all the compounds of Fr from which the hull is built are copies of like elements' compounds, so a missing competing phase is likelier than usual.", "The gap in r²SCAN is typically 20 to 30% too narrow, by our tests."], "structure": {"cell": {"a": 6.013, "c": 8.822}, "sites": [["Fr", "1a", 0, 0, 0], ["Fr", "2d", "1/3", "2/3", 0.2354], ["Y", "1b", 0, 0, 0.5], ["As", "2d", "1/3", "2/3", 0.7072], ["O", "2d", "1/3", "2/3", 0.8967], ["O", "6i", 0.179, 0.821, 0.6442]], "relaxed_in": "r²SCAN", "starting_structure": "a guess, made by putting other elements into another crystal's structure, with its cell estimated from like compounds, by learned potentials and a fit to DFT's volumes"}, "values": {"refractive_index_at_long_wavelengths": 1.75, "electronic_permittivity": 3.05, "refractive_index_at_589_nm": 1.77, "refractive_index_at_589_nm_by_polarisation": {"across c": 1.77, "along c": 1.75}, "birefringence_at_long_wavelengths": 0.021, "birefringence_at_589_nm": 0.022, "abbe_number": 53, "onset_of_direct_absorption_at_1_per_μm_eV": 6.37, "onset_above_band_gap_eV": 0.82, "onset_of_direct_absorption_at_10_per_μm_eV": 6.94, "direct_absorption_at_589_nm_per_μm": 0, "efficiency_of_an_ideal_solar_cell_0.5_μm_thick_by_direct_absorption_percent": 0.0}, "ground_state": {"method": "r²SCAN", "program": "dft", "energy_above_hull_meV_per_atom": 0, "magnetic_order": "none"}, "notes_on_the_results": {"notes": ["Every transition is moved up by 1.01 eV, which makes the least direct gap 5.70 eV, as in HSE06. The band gap in HSE06 is 5.55 eV, and without phonons nothing is absorbed between the two.", "The transition across r²SCAN's least direct gap, at a point near k = (0, 0, 0.04), is weak: its Kane energy 2|p|²/m is 0.18 eV, as a mean over polarisations (0.27 across c and 0.00 along c). That is summed over the 2 transitions within about 0.03 eV of the lowest. The first transition at that point whose mean Kane energy is 1 eV or more lies 0.68 eV higher.", "Direct absorption that is under 1 per μm, but can still matter in a thick piece, begins at the least direct gap of 5.70 eV.", "Up to 13 eV, the mean ε₂, smoothed by 0.1 eV, has peaks of 4.3 at 8.3 eV and 2.8 at 10.9 eV.", "The onsets share the error of HSE06's gap. In our tests on crystals other than halides to which it gave 4 to 6 eV, HSE06 missed 14 measured band gaps by 0.4 eV on average, nearly always too narrow, and 28 edges of absorption by as much, either way."]}, "run_times": {"this_property": ["HSE06 single point with band energies (14 atoms, 18 k-points, bands at 3 k-points): 29 s on 16 vCPUs (AMD EPYC).", "r²SCAN single point with independent-particle optics, 2 runs (14 atoms, 72 k-points): 21 s (1 k-point for the optics, 37 empty bands) and 15 min (59 empty bands, k·p interpolation between the k-points) on 4 vCPUs (Intel Xeon).", "Together these used 71 vCPU-minutes."]}}